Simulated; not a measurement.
{"formula": "AgZrO(AsO4)", "space_group": "C2/c", "property": "electronic permittivity and Born charges", "method": {"name": "HSE06 perturbation theory, with the ions held, on the structure from r²SCAN", "program": "dft", "known_error": "In our tests of HSE06 on 19 crystals without moments, the electronic permittivity was typically 2% from the measured one, and at worst 35% too low."}, "notes": ["The indices and the reflectance, at normal incidence, hold well below the gap and above the vibrations, and the polarisability is by Clausius and Mossotti's relation. A single permittivity is a mean over directions, and the single index and the reflectance follow from the mean electronic permittivity. The principal indices are listed lowest first, and the birefringence is their spread.", "Tensors have x along a and y in the plane of a and b, and a Born tensor is that of the atom at its site's listed position, with a row for each direction of the field. An element's sites are numbered in the structure's order.", "The structure's stability wasn't tested in HSE06.", "The remaining notes are on the crystal's structure and ground state.", "r²SCAN puts Cu's and Ag's filled d levels too high, so such a compound's gap is typically 0.8 to 1.5 eV too narrow, and can close."], "values": {"electronic_permittivity": 3.6, "refractive_index": 1.9, "principal_refractive_indices": [1.841, 1.894, 1.955], "birefringence": 0.114, "reflectance_below_the_gap": 0.096, "electronic_polarisability_Å3_per_formula_unit": 12.4, "electronic_permittivity_tensor": [[3.45, 0, -0.15], [0, 3.59, 0], [-0.15, 0, 3.76]], "born_charges_e": [{"site": "Ag", "mean": 1.33, "tensor": [[1.25, 0, 0.08], [0, 1.59, 0], [0.09, 0, 1.16]]}, {"site": "Zr", "mean": 5.85, "tensor": [[5.42, 0.26, -1.01], [0.37, 5.18, 0.3], [-0.16, 0.58, 6.96]]}, {"site": "As", "mean": 3.93, "tensor": [[3.79, 0, 0.4], [0, 4.31, 0], [-0.33, 0, 3.69]]}, {"site": "O1", "mean": -2.83, "tensor": [[-1.93, 0, 1.6], [0, -1.94, 0], [1.52, 0, -4.61]]}, {"site": "O2", "mean": -2.05, "tensor": [[-1.67, 0.46, 0.36], [0.27, -2.61, -0.79], [0.32, -0.83, -1.89]]}, {"site": "O3", "mean": -2.09, "tensor": [[-2.59, -0.65, -0.89], [-0.75, -1.97, -0.42], [-0.88, -0.41, -1.71]]}]}, "structure": {"cell": {"a": 7.191, "b": 9.022, "c": 7.657, "beta": 115.51}, "sites": [["Ag", "4e", 0, 0.3226, 0.25], ["Zr", "4a", 0, 0, 0], ["As", "4e", 0, 0.6751, 0.25], ["O", "4e", 0, 0.0717, 0.25], ["O", "8f", 0.0878, 0.2182, 0.6205], ["O", "8f", 0.1844, 0.4393, 0.9018]], "relaxed_in": "r²SCAN", "starting_structure": "a calculated one from the Alexandria database"}, "ground_state": {"method": "r²SCAN", "program": "dft", "energy_above_hull_meV_per_atom": 27, "magnetic_order": "none"}, "run_times": {"this_property": ["HSE06 single point (16 atoms, 3×3×3 k-mesh): 13 s on 16 vCPUs (Intel Xeon).", "HSE06 DFPT permittivity and Born charges with their ground state (16 atoms, 3×3×3 k-mesh, further k-points of its own for the field's response): 81 s on 16 vCPUs (AMD EPYC).", "Together these used 25 vCPU-minutes."]}}